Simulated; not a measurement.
{"material": "amorphous SiO₂/largely crystalline HfO₂ with an oxide layer of 75% Pm and 25% Mg", "family": "dipole layers between amorphous silica and largely crystalline hafnia", "design": {"dopant": "Pm", "codopant": "Mg", "share": 25}, "added_cations_1e14_per_cm2": {"Mg": 1.81, "Pm": 5.44}, "method": "Learned potentials made this structure. NEP89 quenched the two films, and PET-MAD relaxed them, and then, with every mass set to 25 u, melted the middle of the stack at 5000 K, held it at 3200 K for 4.5 ps, cooled it to 1400 K in 9 ps and then to 100 K, and relaxed it. r²SCAN in our DFT code at 500 eV (PAW, Γ point, dipole correction) then relaxed it for up to 12 steps, towards 0.12 eV/Å. Atoms tagged 0 stayed where the potentials put them, and those tagged 2 moved as one body. The undoped stacks' and crystalline oxides' values were calculated beforehand in our DFT code, with the same PAW files. A threshold shift is the vacuum step of a blank, which is the same stack with a layer of HfO₂, less this stack's. The learned potential is poor for open 4f shells, so it melted La in place of Pm, and only the DFT relaxation tells the two apart. There Pm is trivalent, with its 4f electrons held in the core, so their levels are left out of the gap.", "check_against_measurements": "This method missed its check: for six elements, differences between mean shifts were 0.32 V off, where 0.25 was allowed and predicting no change gives 0.44. That supports a large change's direction, and not its size. The other quantities are unchecked. No measured shift was compared for Pm.", "limits": "There is no silicon channel, gate metal or fixed charge, and the layer was put at the interface by hand. The potentials have no explicit long-range electrostatics. PET-MAD's energies favour large dipoles more than r²SCAN's do, so it probably exaggerates differences between layers. The slab's free faces can set its gap. The melt's height is fixed by an assumed volume for each oxide, which the added thickness mostly repeats.", "note": "This is one small glass. Its step scatters from glass to glass by 0.6 to 1.2 V, depending on the layer, so only the mean of many is a prediction. A state's shares are as our DFT code divides it among the atoms, and another division would give other shares.", "caution": "Some of these results are doubtful; see the notes after them.", "zero_of_the_shifts": "The blank only adds HfO₂ to HfO₂, which should shift nothing, yet its vacuum step lies 0.26 ± 0.05 V from that of the stack with no layer, for an unknown cause. So the zero of these shifts is unsure by about that much, and those from the blank were mostly more negative than the measured ones.", "threshold_shift_of_all_cells_V": {"mean": -0.619, "standard_error": 0.078, "cells": 128, "mean_from_the_stack_with_no_layer": -0.355}, "r2SCAN": {"vacuum_step_hafnia_less_silica_eV": -0.943, "slab_gap_eV": 4.304, "highest_filled_state_shares": {"Si": 0.01, "O": 0.95, "Hf": 0.03, "Pm": 0.02, "Mg": 0.0}, "lowest_empty_state_shares": {"Si": 0.0, "O": 0.4, "Hf": 0.6, "Pm": 0.0, "Mg": 0.0}, "threshold_shift_V": -0.018, "largest_force_left_eV_per_angstrom": 0.111, "dopants": {"Mg": {"effective_coordination_number": 4.78, "oxygen_bond_angstrom": 2.001, "share_of_its_oxygens_on_Si": 0.2, "share_of_its_oxygens_on_Hf": 0.8}, "Pm": {"effective_coordination_number": 5.15, "oxygen_bond_angstrom": 2.355, "share_of_its_oxygens_on_Si": 0.59, "share_of_its_oxygens_on_Hf": 0.56}}, "Si_O_Si_bridges": 39, "oxygens_on_one_Si": 18, "O_O_bonds": 0}, "structure_from_the_learned_potentials": {"cell_angstrom": [10.5, 10.5, 29.0], "elements": "Si O Si O O Si Si O Si O O O O Si O Si O O O O Si O Si O O Si Si Si O O O O Si O O Si O O O Si O O O Si O Si O O O O O O O Si Si O O O O O O O Si Si Si O Si O O Si O O Hf Hf Hf Hf Hf O O O Hf Hf O Hf Hf O O O O O O Hf O O O O O O Hf Hf O Hf O O O O O O Hf O O O Hf O Hf O Hf Hf O O O O O Hf O Hf O O O O O Hf Hf O Hf Hf O O O O O O O O Pm O O O Pm Pm O Pm O O O Mg O Mg O Pm O O Pm", "tags": "1111001010010000000001011110000101010010101000101011001100011111111100112221222221112211211212121111121211121212221211212212121212211221211121221111111111111111111", "positions_angstrom": [[7.545, 4.901, 9.026], [5.192, 7.241, 14.334], [2.599, 8.298, 12.971], [3.416, 7.557, 11.769], [0.617, 8.298, 5.732], [5.634, 7.336, 8.412], [3.877, 6.348, 14.676], [6.863, 6.361, 8.862], [9.573, 6.514, 10.454], [8.092, 10.269, 7.808], [0.619, 5.64, 5.867], [4.79, 7.747, 9.729], [3.835, 1.949, 5.241], [0.667, 4.243, 6.698], [4.625, 6.351, 7.586], [8.202, 0.136, 6.214], [4.425, 3.103, 7.483], [7.179, 9.641, 5.402], [0.771, 4.534, 8.296], [8.822, 2.155, 8.442], [4.677, 1.736, 8.321], [6.864, 4.142, 10.237], [8.435, 2.931, 7.075], [2.222, 8.613, 9.677], [6.864, 4.684, 13.629], [3.241, 7.458, 10.166], [3.238, 2.638, 11.004], [1.352, 7.004, 6.328], [7.817, 1.752, 6.091], [5.42, 7.312, 5.24], [9.778, 3.491, 6.375], [10.116, 7.926, 9.709], [3.579, 0.453, 5.884], [9.406, 2.22, 12.327], [2.006, 3.444, 6.265], [6.395, 1.163, 14.182], [9.753, 10.49, 5.733], [1.272, 7.04, 7.961], [7.041, 1.015, 12.704], [5.799, 8.831, 5.806], [4.277, 3.706, 11.527], [2.869, 7.014, 5.779], [1.888, 3.528, 10.475], [7.788, 0.97, 8.856], [6.238, 1.427, 8.645], [0.658, 9.84, 6.229], [9.042, 5.446, 9.331], [2.009, 0.063, 5.675], [0.473, 5.615, 10.83], [0.725, 9.852, 7.838], [8.151, 0.621, 10.4], [4.907, 1.891, 14.23], [3.978, 0.544, 7.462], [3.627, 3.347, 6.087], [0.883, 2.982, 16.309], [2.554, 1.856, 12.282], [5.976, 8.555, 7.399], [4.214, 4.76, 5.488], [7.401, 4.099, 7.598], [4.34, 1.228, 19.117], [2.48, 7.037, 14.038], [3.832, 1.807, 9.736], [8.508, 0.899, 11.979], [1.489, 4.93, 9.711], [10.496, 9.428, 13.464], [4.437, 3.983, 16.683], [0.863, 8.437, 8.791], [9.927, 5.055, 14.314], [4.566, 9.791, 5.324], [4.319, 6.324, 5.984], [9.285, 10.078, 12.574], [2.808, 5.926, 9.767], [6.911, 4.432, 22.228], [9.498, 2.678, 23.327], [4.248, 9.681, 23.319], [2.726, 0.909, 14.233], [9.5, 9.678, 23.324], [8.351, 0.932, 23.752], [5.502, 6.179, 21.744], [2.78, 6.18, 21.939], [1.664, 4.431, 22.231], [5.456, 6.035, 19.719], [1.445, 4.438, 20.03], [0.344, 2.624, 19.623], [9.497, 6.177, 23.326], [5.542, 4.434, 23.703], [6.62, 9.66, 17.963], [3.888, 6.67, 18.793], [0.292, 7.933, 23.693], [9.331, 7.827, 19.738], [9.553, 4.193, 19.203], [1.664, 7.932, 22.223], [6.424, 7.991, 20.019], [8.35, 4.431, 23.755], [6.516, 10.324, 15.047], [0.291, 4.427, 23.7], [6.994, 2.737, 18.073], [9.278, 9.412, 17.766], [7.942, 7.927, 18.11], [2.7, 0.549, 18.095], [6.683, 0.934, 20.153], [6.913, 7.926, 22.224], [3.242, 0.465, 16.158], [2.777, 2.683, 21.943], [1.389, 2.209, 17.707], [4.337, 4.251, 19.32], [3.95, 9.342, 18.415], [0.253, 2.673, 21.745], [5.633, 3.792, 15.127], [8.032, 6.177, 21.933], [9.915, 8.27, 14.452], [5.499, 2.689, 21.743], [6.915, 0.931, 22.225], [2.777, 9.682, 21.931], [10.45, 9.619, 19.502], [5.54, 0.933, 23.692], [5.655, 2.688, 19.58], [5.506, 9.869, 19.603], [8.351, 7.924, 23.752], [6.703, 6.189, 18.207], [8.027, 2.683, 21.938], [3.101, 7.935, 23.75], [7.364, 7.825, 16.16], [4.248, 2.683, 23.329], [1.335, 7.933, 20.184], [1.662, 0.931, 22.225], [4.166, 4.877, 14.102], [3.101, 0.93, 23.75], [9.283, 6.252, 17.674], [0.25, 9.682, 21.739], [5.542, 7.932, 23.696], [3.135, 5.046, 17.775], [7.899, 4.6, 18.038], [3.1, 4.434, 23.76], [4.25, 6.182, 23.329], [0.106, 6.15, 19.527], [5.5, 9.677, 21.736], [7.238, 2.271, 15.054], [1.574, 0.935, 20.043], [6.82, 4.432, 20.089], [0.257, 6.176, 21.746], [1.46, 4.47, 16.584], [0.291, 0.926, 23.699], [8.024, 9.678, 21.942], [0.512, 6.595, 15.879], [1.375, 9.555, 18.09], [7.325, 4.655, 16.107], [9.763, 2.82, 16.271], [5.703, 5.291, 11.76], [8.252, 0.881, 17.172], [3.386, 9.548, 13.626], [5.162, 8.887, 16.111], [3.452, 6.499, 16.243], [9.585, 1.077, 19.234], [8.604, 6.711, 11.704], [2.524, 8.014, 18.679], [1.106, 8.672, 12.482], [8.558, 3.731, 14.88], [0.875, 0.076, 14.199], [0.6, 3.586, 12.774], [1.56, 2.549, 14.88], [1.421, 6.479, 18.057], [7.88, 6.853, 14.161]]}, "structure_after_r2SCAN": {"cell_angstrom": [10.5, 10.5, 29.0], "elements": "Si O Si O O Si Si O Si O O O O Si O Si O O O O Si O Si O O Si Si Si O O O O Si O O Si O O O Si O O O Si O Si O O O O O O O Si Si O O O O O O O Si Si Si O Si O O Si O O Hf Hf Hf Hf Hf O O O Hf Hf O Hf Hf O O O O O O Hf O O O O O O Hf Hf O Hf O O O O O O Hf O O O Hf O Hf O Hf Hf O O O O O Hf O Hf O O O O O Hf Hf O Hf Hf O O O O O O O O Pm O O O Pm Pm O Pm O O O Mg O Mg O Pm O O Pm", "tags": "1111001010010000000001011110000101010010101000101011001100011111111100112221222221112211211212121111121211121212221211212212121212211221211121221111111111111111111", "positions_angstrom": [[7.584, 4.917, 9.011], [5.356, 7.235, 14.006], [2.646, 8.284, 12.857], [3.411, 7.424, 11.709], [0.617, 8.298, 5.732], [5.634, 7.336, 8.412], [4.061, 6.38, 14.498], [6.863, 6.361, 8.862], [9.58, 6.535, 10.416], [8.092, 10.269, 7.808], [0.619, 5.64, 5.867], [4.794, 7.768, 9.711], [3.835, 1.949, 5.241], [0.667, 4.243, 6.698], [4.625, 6.351, 7.586], [8.202, 0.136, 6.214], [4.425, 3.103, 7.483], [7.179, 9.641, 5.402], [0.771, 4.534, 8.296], [8.822, 2.155, 8.442], [4.677, 1.736, 8.321], [6.965, 4.15, 10.236], [8.435, 2.931, 7.075], [2.246, 8.611, 9.649], [6.916, 4.616, 13.351], [3.25, 7.435, 10.112], [3.256, 2.683, 10.916], [1.352, 7.004, 6.328], [7.817, 1.752, 6.091], [5.42, 7.312, 5.24], [9.778, 3.491, 6.375], [10.127, 7.952, 9.702], [3.579, 0.453, 5.884], [9.39, 2.241, 12.375], [2.006, 3.444, 6.265], [6.407, 1.167, 13.989], [9.753, 10.49, 5.733], [1.272, 7.04, 7.961], [7.054, 0.995, 12.524], [5.799, 8.831, 5.806], [4.275, 3.786, 11.353], [2.869, 7.014, 5.779], [1.876, 3.545, 10.419], [7.788, 0.97, 8.856], [6.238, 1.427, 8.645], [0.658, 9.84, 6.229], [9.076, 5.502, 9.25], [2.009, 0.063, 5.675], [0.479, 5.63, 10.802], [0.725, 9.852, 7.838], [8.261, 0.603, 10.352], [4.966, 1.96, 13.989], [3.978, 0.544, 7.462], [3.627, 3.347, 6.087], [0.982, 3.035, 16.005], [2.558, 1.882, 12.152], [5.976, 8.555, 7.399], [4.214, 4.76, 5.488], [7.401, 4.099, 7.598], [4.579, 1.254, 18.776], [2.591, 7.102, 14.023], [3.818, 1.776, 9.703], [8.561, 0.895, 11.932], [1.495, 4.957, 9.678], [10.546, 9.36, 13.372], [4.534, 3.919, 16.484], [0.873, 8.446, 8.785], [10.029, 4.997, 14.042], [4.566, 9.791, 5.324], [4.319, 6.324, 5.984], [9.364, 10.094, 12.519], [2.817, 5.922, 9.675], [7.2, 4.494, 21.795], [9.787, 2.74, 22.894], [4.537, 9.743, 22.886], [2.766, 0.879, 14.016], [9.789, 9.74, 22.891], [8.64, 0.994, 23.319], [5.79, 6.241, 21.311], [3.069, 6.242, 21.506], [1.953, 4.494, 21.798], [5.697, 6.081, 19.313], [1.794, 4.511, 19.479], [0.558, 2.684, 19.202], [9.786, 6.239, 22.893], [5.831, 4.496, 23.27], [6.84, 9.738, 17.57], [4.015, 6.683, 18.609], [0.58, 7.995, 23.26], [9.569, 7.873, 19.346], [9.811, 4.297, 18.863], [1.953, 7.994, 21.79], [6.696, 8.051, 19.585], [8.639, 4.494, 23.322], [6.496, 10.322, 14.808], [0.58, 4.489, 23.268], [7.219, 2.791, 17.679], [9.463, 9.496, 17.412], [8.139, 8.004, 17.741], [2.929, 0.607, 17.756], [6.957, 0.988, 19.718], [7.202, 7.988, 21.792], [3.443, 0.548, 15.85], [3.066, 2.745, 21.51], [1.594, 2.252, 17.341], [4.584, 4.298, 19.043], [4.19, 9.372, 17.997], [0.542, 2.736, 21.312], [5.707, 3.778, 14.916], [8.321, 6.239, 21.5], [9.959, 8.146, 14.276], [5.787, 2.751, 21.31], [7.203, 0.993, 21.792], [3.066, 9.744, 21.498], [10.684, 9.676, 19.09], [5.829, 0.995, 23.259], [5.887, 2.744, 19.177], [5.734, 9.941, 19.196], [8.64, 7.986, 23.319], [6.94, 6.214, 17.812], [8.316, 2.745, 21.505], [3.39, 7.997, 23.317], [7.462, 7.846, 15.844], [4.537, 2.745, 22.896], [1.583, 8.004, 19.755], [1.951, 0.993, 21.792], [4.248, 4.9, 13.91], [3.39, 0.992, 23.317], [9.492, 6.31, 17.25], [0.539, 9.744, 21.306], [5.83, 7.994, 23.263], [3.244, 5.053, 17.606], [8.152, 4.638, 17.643], [3.389, 4.496, 23.327], [4.538, 6.244, 22.896], [0.332, 6.242, 19.108], [5.789, 9.739, 21.303], [7.303, 2.224, 14.876], [1.81, 1.004, 19.643], [7.09, 4.474, 19.674], [0.546, 6.238, 21.313], [1.608, 4.508, 16.236], [0.58, 0.988, 23.266], [8.313, 9.74, 21.51], [0.627, 6.51, 15.524], [1.593, 9.633, 17.69], [7.514, 4.707, 15.726], [9.853, 2.878, 16.076], [5.73, 5.309, 11.652], [8.398, 0.953, 16.898], [3.462, 9.57, 13.365], [5.383, 8.798, 15.846], [3.862, 6.548, 16.095], [9.808, 1.163, 18.829], [8.576, 6.725, 11.632], [2.746, 8.069, 18.212], [1.146, 8.621, 12.364], [8.642, 3.602, 14.478], [0.959, -0.045, 14.146], [0.647, 3.546, 12.576], [1.546, 2.546, 14.557], [1.607, 6.578, 17.612], [8.002, 6.654, 14.006]]}, "notes_on_the_results": {"known_limit": "Where our DFT code holds a lanthanide's 4f shell in the core, it uses pslibrary's PAW files with an added f projector. That projector was set by agreement with VASP, so a repeat in VASP isn't wholly independent. "}, "run_times": ["melt and quench of 2 cells with the learned potential PET-MAD, 64 runs (163 atoms): 2,687 to 6,973 s each on 4 vCPUs (AMD EPYC, Intel Xeon).", "r²SCAN relaxation in our DFT code, 128 runs (163 atoms): 160 to 1,145 s each on 16 vCPUs (AMD EPYC, Intel Xeon).", "HSE06 single point in our DFT code, 4 runs (163 atoms): 549 to 961 s each on 16 vCPUs (AMD EPYC, Intel Xeon)."]}